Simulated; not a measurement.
{"formula": "Cs2Se3", "space_group": "Cmc2_1", "property": "spin–orbit splittings at the band edges", "method": {"name": "r²SCAN with spin–orbit coupling", "program": "dft", "known_error": "In our tests on 11 semiconductors with no atom heavier than tellurium, r²SCAN's split-off energies were typically 5% under the measured ones (in Carrier and Wei, arXiv:cond-mat/0403409), while its gaps are usually too narrow, and its spin splittings have had only one test against measurement (Sakano et al., arXiv:1205.3005)."}, "notes": ["The bands, and so the gap, were made self-consistent with spin–orbit coupling, with no atom moved.", "Coordinates of k are in the reciprocal axes of the conventional cell."], "caution": "The crystal's structure or ground state is in some doubt; see the notes after the results.", "values": {"r²SCAN_gap_without_the_coupling_eV": 1.04, "r²SCAN_gap_with_the_coupling_eV": 1.02, "valence_top_at": "near k = (0.65, 0.02, 0)", "conduction_bottom_at": "near k = (0, 0.96, 0)", "valence_spin_splitting_meV": 17, "conduction_spin_splitting_meV": 2, "conduction_spin_splitting_coefficient_α_eV_Å": "under 0.05"}, "structure": {"cell": {"a": 7.907, "b": 11.497, "c": 8.147}, "sites": [["Cs", "4a", 0, 0.076, 0], ["Cs", "4a", 0, 0.4052, 0.2213], ["Se", "4a", 0, 0.2877, 0.6777], ["Se", "8b", 0.2375, 0.3328, 0.8463]], "relaxed_in": "r²SCAN+rVV10", "starting_structure": "a measured one from the Crystallography Open Database"}, "ground_state": {"method": "r²SCAN+rVV10", "program": "dft", "energy_above_hull_meV_per_atom": 0, "magnetic_order": "none"}, "notes_on_the_results": {"notes": ["Without the coupling, neither edge is a threefold level that lies clear of the other bands, so no split-off energy is given.", "Spins at the valence edge: the band's two branches lie 17 meV apart. The edge is a valley away from the k-points at which time reversal makes them meet, so it has no linear coefficient. Of such points the band comes nearest to the edge at the zone-boundary point k = (0.5, 0.5, 0), 41 meV lower, near which its branches part by 2αk, with α of 0.09 eV Å roughly along [3 −1 0] and next to nothing across it.", "Spins at the conduction edge: the band's two branches lie 2.2 meV apart. The edge lies 0.023 Å⁻¹ from the zone-boundary point k = (0, 1, 0), where time reversal makes them meet, and under 1 meV lower than the band there. Near that point they have no splitting that is linear in k, or one with a coefficient under 0.05 eV Å. The fit gives about 0.048, which is too small to be resolved here.", "The remaining notes are on the crystal's structure and ground state.", "At its size, the gap in r²SCAN+rVV10 is typically 20 to 40% too narrow, by our tests, and can be under half the real one."]}, "run_times": {"this_property": ["r²SCAN single point, 2 runs (10 atoms): 20 s (36 k-points) and 43 s (128 k-points) on 4 vCPUs.", "r²SCAN single point with band energies, 2 runs (10 atoms, 36 k-points): 11 s (bands at 11 k-points) and 25 s (bands at 46 k-points) on 4 vCPUs.", "r²SCAN+SOC single point with band energies (10 atoms, 36 k-points, with a search for the band edges over many further k-points): 69 s on 16 vCPUs (AMD EPYC).", "Together these used 25 vCPU-minutes."]}}